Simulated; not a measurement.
{"formula": "LaIr6Ge3Si", "space_group": "P-6m2", "property": "electric field gradients and quadrupole couplings", "method": {"name": "r²SCAN", "program": "dft", "known_error": "These runs use's own PAW data, which differ from the ground state's."}, "notes": ["The gradients are for atoms at rest. Vzz is the tensor's principal value of largest size. A coupling is the size of eQVzz/h, for the isotope's tabulated quadrupole moment Q (Stone, IAEA, INDC(NDS)-0833, 2021). A site's number counts its element's sites in the structure's order.", "Spin–orbit coupling is left out, which can move the gradients at and beside Ir. In our tests it moved some heavy elements' by next to nothing, and Bi's in Bi₂Se₃ by over half."], "caution": "Some of these results are doubtful; see the notes after them.", "values": {"sites": {"La": {"Vzz_1e21_V_per_m2": -6.8, "asymmetry": 0.0, "isotope": "139La", "quadrupole_coupling_size_MHz": 33.9, "highest_NQR_line_MHz": 7.26}, "Ir1": {"Vzz_1e21_V_per_m2": 12.8, "asymmetry": 0.3, "Vzz_axis": "at right angles to c", "isotope": "191Ir", "quadrupole_coupling_size_MHz": 252, "highest_NQR_line_MHz": 128}, "Ir2": {"Vzz_1e21_V_per_m2": 8.59, "asymmetry": 0.27, "Vzz_axis": "along c", "isotope": "191Ir", "quadrupole_coupling_size_MHz": 169, "highest_NQR_line_MHz": 85.8}, "Ge": {"Vzz_1e21_V_per_m2": 6.91, "asymmetry": 0.62, "isotope": "73Ge", "quadrupole_coupling_size_MHz": 32.7, "highest_NQR_line_MHz": 5.28}, "Si": {"Vzz_1e21_V_per_m2": 0.97, "asymmetry": 0.0}}}, "structure": {"cell": {"a": 7.14, "c": 3.914}, "sites": [["La", "1a", 0, 0, 0], ["Ir", "3j", 0.5296, 0.4704, 0], ["Ir", "3k", 0.2038, 0.7962, 0.5], ["Ge", "3k", 0.803, 0.197, 0.5], ["Si", "1c", "1/3", "2/3", 0]], "relaxed_in": "r²SCAN", "starting_structure": "a calculated one from the Open Quantum Materials Database"}, "ground_state": {"method": "r²SCAN", "program": "dft", "energy_above_hull_meV_per_atom": 0, "magnetic_order": "none"}, "notes_on_the_results": {"notes": ["By Löwdin's projections in the DFT code, Ir1's d orbitals hold 8.06 electrons, and dxy + dx²−y² − (dxz + dyz)/2 − dz² is +0.04, with z along the axis of Vzz; Ir2's d orbitals hold 8.08 electrons, and dxy + dx²−y² − (dxz + dyz)/2 − dz² is −0.07, with z along the axis of Vzz. These counts move charge from anions to cations, so they compare only between sites with like neighbours, and to about 0.03 electron. A positive imbalance makes Vzz more positive, but uneven p orbitals, which aren't counted, often outweigh it.", "The gradient at Ir1 and Ir2 is less sure than the known error says.", "At La, Ge and Si, a coarser mesh of k-points may change the gradient by up to a quarter, or by 0.04 × 10²¹ V/m² where it is small."]}, "run_times": {"this_property": ["r²SCAN single point with electric field gradients (11 atoms, 1,296 k-points): 61 s on 4 vCPUs (Intel Xeon).", "r²SCAN single point with electric field gradients on a coarser k-mesh as a check (11 atoms, 637 k-points): 30 s on 4 vCPUs (Intel Xeon).", "r²SCAN single point (11 atoms, 637 k-points): 37 s on 4 vCPUs (AMD EPYC).", "Together these used 8.5 vCPU-minutes."]}}